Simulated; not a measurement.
{"series": "Ions by the loss of Br from VOBrₙ, in the gas", "what_changes": "the number of Br ligands, n", "about": "These values are gathered from the members' own records, and the series may have further members that aren't given here. A pair of members is compared in the methods that have both. The methods disagree on it if two put it in opposite orders, each by more than any stated margin, and it's otherwise too close to tell if one is within that margin. Signs are counted likewise. A percentage is null where the mean size is within the margin. Agreement between methods doesn't show that they're right.", "quantities": [{"quantity": "the threshold at 0 K of dissociative attachment, with the electron on what is lost, in eV", "methods_and_checks": ["A threshold is the least energy that an electron has to bring for the parts at rest, with no barrier or resonance calculated, and a negative one means that the step gives out energy. Single points in PySCF, in a triple-zeta basis with diffuse functions (quadruple zeta for CCSD(T)), on ωB97X-D3(BJ) structures, with a shared spin–orbit shift and, unless the value is vertical, zero-point energy. A member may never have been made. Each ion has the lowest form that any start reached. Other isomers weren't searched for, and may lie lower. Thresholds of attachment aren't checked against measurements."], "members": [{"member": "e⁻ + VOBr → VO + Br⁻", "ωB97M-V": 0.6, "PBE0-D3(BJ)": 0.44, "r²SCAN-D4": 0.35, "B2GP-PLYP-D3(BJ)": 0.61, "CCSD(T)": 0.58}, {"member": "e⁻ + VOBr2 → VOBr + Br⁻", "note": "ωB97M-V is 0.41 eV from CCSD(T) for this value, so the main value is unsure.", "ωB97M-V": -0.1, "PBE0-D3(BJ)": 0.09, "r²SCAN-D4": 0.56, "B2GP-PLYP-D3(BJ)": 0.42, "CCSD(T)": 0.31}, {"member": "e⁻ + VOBr3 → VOBr2 + Br⁻", "note": "ωB97M-V is 0.55 eV from CCSD(T) for this value, so the main value is unsure. CCSD(T) is unsure, since its triples move it by 0.86 eV for this value.", "ωB97M-V": -0.94, "PBE0-D3(BJ)": -0.65, "r²SCAN-D4": -0.25, "B2GP-PLYP-D3(BJ)": 0.15, "CCSD(T)": -0.39}], "agreement": {"margin": 0.05, "all methods": {"on_each_member's_sign": {"agree": 1, "disagree": 2}, "on_each_pair's_order": {"agree": 2, "disagree": 1}}, "PBE0-D3(BJ) against ωB97M-V": {"on_each_member's_sign": {"agree": 2, "disagree": 1}, "on_each_pair's_order": {"agree": 3, "disagree": 0}, "mean_difference": 0.107, "mean_absolute_difference_as_percent_of_the_mean_size": 39.0, "mean_absolute_difference_in_changes_between_members_as_percent_of_their_mean_size": 29.2}, "r²SCAN-D4 against ωB97M-V": {"on_each_member's_sign": {"agree": 2, "disagree": 1}, "on_each_pair's_order": {"agree": 2, "disagree": 1}, "mean_difference": 0.367, "mean_absolute_difference_as_percent_of_the_mean_size": 97.6, "mean_absolute_difference_in_changes_between_members_as_percent_of_their_mean_size": 61.0}, "B2GP-PLYP-D3(BJ) against ωB97M-V": {"on_each_member's_sign": {"agree": 1, "disagree": 2}, "on_each_pair's_order": {"agree": 3, "disagree": 0}, "mean_difference": 0.54, "mean_absolute_difference_as_percent_of_the_mean_size": 98.8, "mean_absolute_difference_in_changes_between_members_as_percent_of_their_mean_size": 70.1}, "CCSD(T) against ωB97M-V": {"on_each_member's_sign": {"agree": 2, "disagree": 1}, "on_each_pair's_order": {"agree": 3, "disagree": 0}, "mean_difference": 0.313, "mean_absolute_difference_as_percent_of_the_mean_size": 59.8, "mean_absolute_difference_in_changes_between_members_as_percent_of_their_mean_size": 37.0}}}, {"quantity": "the threshold at 0 K of dissociative ionisation, in eV", "methods_and_checks": ["A threshold is the least energy that an electron has to bring for the parts at rest, with no barrier or resonance calculated, and a negative one means that the step gives out energy. Single points in PySCF, in a triple-zeta basis with diffuse functions (quadruple zeta for CCSD(T)), on ωB97X-D3(BJ) structures, with a shared spin–orbit shift and, unless the value is vertical, zero-point energy. A member may never have been made. Each ion has the lowest form that any start reached. Other isomers weren't searched for, and may lie lower. The check that follows covers only the members that are marked as within it. On 16 measured thresholds of dissociative ionisation (of halomethanes, three hydrides and three carbonyls), ωB97M-V is off by a mean of 0.25 eV (2.1%), which passes the limit of 3% that was set beforehand, as do its trends."], "members": [{"member": "e⁻ + VOBr → VO⁺ + Br + 2 e⁻", "ωB97M-V": 11.04, "PBE0-D3(BJ)": 11.16, "r²SCAN-D4": 11.28, "B2GP-PLYP-D3(BJ)": 11.07, "CCSD(T)": 11.11}, {"member": "e⁻ + VOBr2 → VOBr⁺ + Br + 2 e⁻", "ωB97M-V": 11.97, "PBE0-D3(BJ)": 12.08, "r²SCAN-D4": 12.2, "B2GP-PLYP-D3(BJ)": 12.06, "CCSD(T)": 12.17}, {"member": "e⁻ + VOBr3 → VOBr2⁺ + Br + 2 e⁻", "ωB97M-V": 12.16, "PBE0-D3(BJ)": 12.26, "r²SCAN-D4": 12.35, "B2GP-PLYP-D3(BJ)": 12.18, "CCSD(T)": 12.22}], "agreement": {"margin": 0.05, "all methods": {"on_each_member's_sign": {"agree": 3, "disagree": 0}, "on_each_pair's_order": {"agree": 2, "disagree": 0, "too_close_to_tell": 1}}, "PBE0-D3(BJ) against ωB97M-V": {"on_each_member's_sign": {"agree": 3, "disagree": 0}, "on_each_pair's_order": {"agree": 3, "disagree": 0}, "mean_difference": 0.11, "mean_absolute_difference_as_percent_of_the_mean_size": 0.9, "mean_absolute_difference_in_changes_between_members_as_percent_of_their_mean_size": 1.8}, "r²SCAN-D4 against ωB97M-V": {"on_each_member's_sign": {"agree": 3, "disagree": 0}, "on_each_pair's_order": {"agree": 3, "disagree": 0}, "mean_difference": 0.22, "mean_absolute_difference_as_percent_of_the_mean_size": 1.9, "mean_absolute_difference_in_changes_between_members_as_percent_of_their_mean_size": 4.5}, "B2GP-PLYP-D3(BJ) against ωB97M-V": {"on_each_member's_sign": {"agree": 3, "disagree": 0}, "on_each_pair's_order": {"agree": 3, "disagree": 0}, "mean_difference": 0.0467, "mean_absolute_difference_as_percent_of_the_mean_size": 0.4, "mean_absolute_difference_in_changes_between_members_as_percent_of_their_mean_size": 6.3}, "CCSD(T) against ωB97M-V": {"on_each_member's_sign": {"agree": 3, "disagree": 0}, "on_each_pair's_order": {"agree": 2, "disagree": 0, "too_close_to_tell": 1}, "mean_difference": 0.11, "mean_absolute_difference_as_percent_of_the_mean_size": 0.9, "mean_absolute_difference_in_changes_between_members_as_percent_of_their_mean_size": 12.5}}}, {"quantity": "the threshold at 0 K of dissociative attachment, with the electron on what remains, in eV", "methods_and_checks": ["A threshold is the least energy that an electron has to bring for the parts at rest, with no barrier or resonance calculated, and a negative one means that the step gives out energy. Single points in PySCF, in a triple-zeta basis with diffuse functions (quadruple zeta for CCSD(T)), on ωB97X-D3(BJ) structures, with a shared spin–orbit shift and, unless the value is vertical, zero-point energy. A member may never have been made. Each ion has the lowest form that any start reached. Other isomers weren't searched for, and may lie lower. Thresholds of attachment aren't checked against measurements."], "members": [{"member": "e⁻ + VOBr → VO⁻ + Br", "note": "In the reference determinant of CCSD(T), VO⁻ is a mixture of spins (⟨S²⟩ is 2.18, against 2.00 for a pure triplet), which makes CCSD(T) and B2GP-PLYP-D3(BJ) less sure.", "ωB97M-V": 2.69, "PBE0-D3(BJ)": 2.77, "r²SCAN-D4": 2.83, "B2GP-PLYP-D3(BJ)": 2.89, "CCSD(T)": 2.63}, {"member": "e⁻ + VOBr2 → VOBr⁻ + Br", "note": "ωB97M-V is 0.38 eV from CCSD(T) for this value, so the main value is unsure. CCSD(T) is unsure, since its triples move it by 0.65 eV for this value.", "ωB97M-V": 1.39, "PBE0-D3(BJ)": 1.49, "r²SCAN-D4": 1.88, "B2GP-PLYP-D3(BJ)": 1.97, "CCSD(T)": 1.77}, {"member": "e⁻ + VOBr3 → VOBr2⁻ + Br", "note": "ωB97M-V is 0.87 eV from CCSD(T) for this value, so the main value is unsure. CCSD(T) is unsure, since its triples move it by 1.36 eV for this value.", "ωB97M-V": -0.85, "PBE0-D3(BJ)": -0.38, "r²SCAN-D4": 0.4, "B2GP-PLYP-D3(BJ)": 0.7, "CCSD(T)": 0.02}], "agreement": {"margin": 0.05, "all methods": {"on_each_member's_sign": {"agree": 2, "disagree": 1}, "on_each_pair's_order": {"agree": 3, "disagree": 0}}, "PBE0-D3(BJ) against ωB97M-V": {"on_each_member's_sign": {"agree": 3, "disagree": 0}, "on_each_pair's_order": {"agree": 3, "disagree": 0}, "mean_difference": 0.217, "mean_absolute_difference_as_percent_of_the_mean_size": 13.2, "mean_absolute_difference_in_changes_between_members_as_percent_of_their_mean_size": 11.0}, "r²SCAN-D4 against ωB97M-V": {"on_each_member's_sign": {"agree": 2, "disagree": 1}, "on_each_pair's_order": {"agree": 3, "disagree": 0}, "mean_difference": 0.627, "mean_absolute_difference_as_percent_of_the_mean_size": 38.1, "mean_absolute_difference_in_changes_between_members_as_percent_of_their_mean_size": 31.4}, "B2GP-PLYP-D3(BJ) against ωB97M-V": {"on_each_member's_sign": {"agree": 2, "disagree": 1}, "on_each_pair's_order": {"agree": 3, "disagree": 0}, "mean_difference": 0.777, "mean_absolute_difference_as_percent_of_the_mean_size": 47.3, "mean_absolute_difference_in_changes_between_members_as_percent_of_their_mean_size": 38.1}, "CCSD(T) against ωB97M-V": {"on_each_member's_sign": {"agree": 2, "disagree": 0, "too_close_to_tell": 1}, "on_each_pair's_order": {"agree": 3, "disagree": 0}, "mean_difference": 0.397, "mean_absolute_difference_as_percent_of_the_mean_size": 26.6, "mean_absolute_difference_in_changes_between_members_as_percent_of_their_mean_size": 26.3}}}]}